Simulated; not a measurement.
{"fragment": "ScI3", "formula": "ScI3", "covered_by": "CH3*, 10 in the cell, or 8.6 a nm²", "face": "Al₃Sc(111)", "about": "Part of a network of reactions for the thermal atomic layer deposition of Al3Sc on itself. The slab was cut from the crystal at rev-vdW-DF2's lattice (a = 4.094 Å), and is 7.3 Å thick, with its lowest 50% of atoms held and Al and Sc outermost. In rev-vdW-DF2 it had the lowest surface energy of 9 endings of 5 low-index faces that aren't polar, each in its smallest cell, at chemical potentials midway between those of the film's equilibria with its two neighbouring solids. In rev-vdW-DF2's tests of this slab with Cl, CO and an adatom, a finer k-mesh than the energies' moved an energy of adsorption by up to 0.03 eV (2.3%), a wider cell (where the site was the same) by 0.04 eV (2.8%), and more held layers by 0.11 eV (7.6%), where the percentages are of those energies' mean size.", "method": "Plane-wave PAW DFT in our DFT code. rev-vdW-DF2 made the structures and vibrations, from starts that learned potentials proposed, and r²SCAN+rVV10, optB88-vdW and RPBE are single points on those structures. optB88-vdW is close kin to rev-vdW-DF2, so their agreement shows little. RPBE has no dispersion, so it binds large fragments too weakly, to the slab and to each other. A star marks what is adsorbed. Energies are electronic, with no zero-point energy unless they say so. PET-MAD ran with D3 dispersion. The slab is Al48Sc16, with its lowest 32 atoms held, in a cell of 1.16 nm² by 25 Å, with a dipole correction. Its k-mesh is 2×2 shifted for structures and 3×3 shifted for energies, which are extrapolated from a Gaussian smearing of 0.2 eV. Each energy had a search for lower electronic states. rev-vdW-DF2's also tested for a magnet, and the other methods have spin only where it found one. In a bond or a structure the slab's atoms are marked (s) and the layer's (l), and z is from the slab's highest atom under the layer alone. Atoms count as bonded within 1.22 times the sum of their covalent radii plus 0.1 Å, and hollows of different stacking aren't told apart. Wavenumbers are with the slab held still, so by the reduced mass the stretch of a bond to one of its atoms is too low, by up to about half where that atom is much the lighter. The layer is held still too, so the stretch of a heavy atom's bond to one of its light atoms can be several times too low. The layer's copies are spectators, and whatever the equation names is added to them. Every structure has that same count, which stay whole on the slab but are arranged anew, and its energy is taken against the layer alone, as its own search arranged it, which needn't be the lowest way. What is added can squeeze the spectators into the rest of a small cell, which can cost more than on a wide face at this coverage. Only a metal atom that is added, bare or in a complex, may bond to spectators, and not if one of its ligands is their like. Any other bond to one counts as another species, and so as another step. Whether such a layer would form, or last at a process's temperature, isn't tested here.", "the_layer_alone_in_rev-vdW-DF2": {"copies_by_their_bonds": {"C to 1 Al and 1 Sc": 10}}, "known_errors": ["Against 9 binding energies of H, O and small molecules on Ru, Rh and Ir, derived from measurements, the mean absolute error was 0.33 eV (29% of the mean size) in rev-vdW-DF2, 0.49 (43%) in r²SCAN+rVV10, 0.33 (29%) in optB88-vdW and 0.29 (25%) in RPBE. In rev-vdW-DF2, all of them were too strong. RPBE's error is mostly that of NH₃ and two alkanes, which it binds too weakly or not at all. In rev-vdW-DF2, 7 differences between them of over 0.2 eV (0.61 on average) were 25% off, and 100% had the right sign. So rev-vdW-DF2 missed our pass mark (0.2 eV and 25%, with differences under 50% off and 85% right in sign). Trends between faces are barely tested. No measured case had a halogen, a precursor or a large ligand, or was on Mo or a compound.", "In all 26 whole reactions that were checked against tabulated enthalpies (of metal halides, carbonyls and RuO₄), all four methods put the way from the gaseous precursor to the film too far uphill, by a mean 1.6 to 1.9 eV a molecule (47% to 57% of the mean size). Their spread doesn't show this error, and how it's shared among the steps is unknown.", "That check is of clean faces. Among spectators only two values were checked, water's binding among O on Ru and CO's barrier to burning among O on Rh (with 0.44 of a layer, against the measured 0.5), and the mean absolute error was 0.18 eV (20% of the mean size) in rev-vdW-DF2, 0.33 (37%) in r²SCAN+rVV10, 0.18 (21%) in optB88-vdW and 0.27 (30%) in RPBE. These are too few for a pass.", "A lower arrangement may exist. A fragment that is no step's reactant has seldom had such a start.", "Of 161 random states and tops on covered faces, a search twice as long from another seed found one lower by over 0.1 eV for 29 (18%), by 1.12 eV at most, and only a higher one for 25. It found one for 1 of the 2 that had none.", "In 14 random cases with no spin in the narrower cells, VASP's r²SCAN+rVV10 gave the saddles' heights over their two ends within 0.008 eV of this program's on average (1.0% of their mean size), and 0.04 eV at worst."], "search": "The learned potential PET-MAD relaxed 56 starts, and then 32 changes to the lowest. The starts brought the free molecule down onto the layer or into a hole in it, or took its poses from the clean face, so a lower form may lie behind a barrier. Some were set aside, as one of the slab's atoms left its site (2 starts); two spectators came within bonding distance (1 start). Another learned potential relaxed the lowest again. DFT relaxed 4 of the proposed structures.", "reaction": "ScI3(g) → ScI3*", "its_energy_eV": {"covered": {"rev-vdW-DF2": -1.5, "r²SCAN+rVV10": -1.55, "optB88-vdW": -1.71, "RPBE": -0.48, "range": "1.23 eV, 94% of their mean size (0.21 eV without RPBE)", "signs": "agree"}, "clean": {"rev-vdW-DF2": -3.6, "r²SCAN+rVV10": -3.71, "optB88-vdW": -3.65, "RPBE": -2.21}}, "rise_from_the_clean_face_eV": {"rev-vdW-DF2": 2.1, "r²SCAN+rVV10": 2.16, "optB88-vdW": 1.94, "RPBE": 1.73, "range": "0.43 eV, 22% of their mean size (0.22 eV without RPBE)", "signs": "agree"}, "in_rev-vdW-DF2": {"bonded": "it lies clear of the slab; Sc to a spectator's C; Sc to a spectator's H", "bonded_on_the_clean_face": "Sc to 3 Al; I to 1 Sc (×3)", "bonds_to_the_slab_Å": "none, and the nearest contact is 4.53 Å", "own_bonds_Å": {"Sc1–I2": 2.7, "Sc1–I3": 2.69, "Sc1–I4": 2.69}, "bader_charge_e": -0.07, "bader_charges_e": {"Sc1": 1.67, "I2": -0.58, "I3": -0.58, "I4": -0.58}, "work_function_eV": {"the_layer_alone": 3.47, "with_it": 4.67}, "wavenumbers_cm-1": "9 18 22 34 37 40 53 55 118 206 282 294", "to_the_nearest_spectators_Å": ["Sc1–C(l) 2.38", "Sc1–H(l) 2.25", "I4–H(l) 3.03", "I4–H(l) 3.25"], "structure_Å": "Sc1 0.00 0.00 4.51; I2 1.32 -2.32 4.92; I3 1.02 2.24 5.58; I4 -2.67 -0.31 4.66; C(l) 0.42 0.37 2.20; H(l) 0.93 -0.55 2.54; H(l) -4.32 0.74 2.34; H(l) -4.04 -1.55 1.98"}, "notes": ["ScI3* is bound differently on the clean face (Sc to 3 Al; I to 1 Sc (×3)), so the two faces' values are of unlike states."], "run_times": ["a search for a fragment's layers with the learned potential PET-MAD (128 atoms): 4,426 s on 16 vCPUs (AMD EPYC).", "anneals by molecular dynamics, and relaxations with a learned potential, and not DFT (104 atoms): 67 s on one shared H100.", "relaxations with a learned potential, and not DFT, 2 runs (104 to 108 atoms): 1 s each on one shared H100.", "rev-vdW-DF2 relaxation of a slab in our DFT code, 9 runs (104 to 108 atoms): 49 to 194 s each on 16 vCPUs (AMD EPYC, Intel Xeon).", "rev-vdW-DF2 single point on a slab in our DFT code, with a search for lower electronic states, 3 runs (104 to 108 atoms): 62 to 230 s each on 16 vCPUs (AMD EPYC, Intel Xeon).", "a search for a fragment's poses with the learned potential PET-MAD (68 atoms): 757 s on 16 vCPUs (AMD EPYC).", "a search for a fragment's poses among spectators with the learned potential PET-MAD (108 atoms): 442 s on 16 vCPUs (AMD EPYC).", "r²SCAN+rVV10 single point on a slab in our DFT code, with a search for lower electronic states, 2 runs (104 to 108 atoms): 83 to 99 s each on 16 vCPUs (AMD EPYC).", "optB88-vdW single point on a slab in our DFT code, with a search for lower electronic states, 2 runs (104 to 108 atoms): 30 to 35 s each on 16 vCPUs (AMD EPYC).", "RPBE single point on a slab in our DFT code, with a search for lower electronic states, 2 runs (104 to 108 atoms): 38 to 41 s each on 16 vCPUs (AMD EPYC, Intel Xeon).", "rev-vdW-DF2 force constants of an adsorbate by finite differences in our DFT code (108 atoms): 464 s on 16 vCPUs (Intel Xeon)."]}